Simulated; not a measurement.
{"formula": "KAtF2", "space_group": "R-3m", "property": "effective masses", "method": {"name": "r²SCAN without spin–orbit coupling or phonons, as the bare bands' conductivity masses, averaged over each edge's carriers at 300 K", "program": "The DFT code and BoltzTraP2 26.3.1", "known_error": "Without spin–orbit coupling, masses in compounds of Tl, Pb, Bi, Po or At can be far off, and in our tests on two lead chalcogenides were about four times the measured ones or more."}, "notes": ["A carrier's mass is the harmonic mean over directions.", "The distance to the next band is the least at one k-point, among the states within 0.1 eV of the edge.", "Spin–orbit coupling on its heavy atoms can change the masses markedly.", "Spin–orbit coupling splits a degenerate valence top, and can make the holes' density-of-states mass lighter.", "Coordinates of k are in the reciprocal axes of the conventional cell.", "The remaining notes are on the crystal's structure and ground state.", "Nearly all the compounds of At from which the hull is built are copies of like elements' compounds, so a missing competing phase is likelier than usual.", "Spin–orbit coupling, left out unless a result names it, is strong in At. In our r²SCAN tests it raised four astatides' formation energies by 0.2 eV per At atom, lowered KAtF₄'s by as much, and narrowed the astatides' gaps by up to 0.9 eV.", "The gap of a halide in r²SCAN is typically 25 to 35% too narrow, by our tests.", "With spin–orbit coupling a gap in r²SCAN is usually too narrow, so it needn't be nearer the real one than the gap without."], "values": {"electron_mass_mₑ": 0.84, "electron_masses_by_direction_mₑ": {"in the ab plane": 1.1, "along c": 0.57}, "electron_density_of_states_mass_mₑ": 0.87, "effective_density_of_conduction_states_at_300_K_per_cm3": 2e+19, "conduction_bottom_at": "zone-boundary point k = (0, 0, 1.5)", "distance_to_the_next_conduction_band_eV": 3.04, "hole_mass_mₑ": 1.8, "hole_masses_by_direction_mₑ": {"in the ab plane": 1.2, "along c": 30}, "hole_density_of_states_mass_mₑ": 4.3, "effective_density_of_valence_states_at_300_K_per_cm3": 2.3e+20, "valence_top_at": "Γ", "distance_to_the_next_valence_band_eV": 0.0}, "structure": {"cell": {"a": 4.414, "c": 19.074}, "sites": [["K", "3a", 0, 0, 0], ["At", "3b", 0, 0, 0.5], ["F", "6c", 0, 0, 0.3847]], "relaxed_in": "r²SCAN", "starting_structure": "a guess, made by putting other elements into another crystal's structure, with its cell estimated from like compounds, by learned potentials and a fit to DFT's volumes"}, "ground_state": {"method": "r²SCAN", "program": "dft", "energy_above_hull_meV_per_atom": 98, "magnetic_order": "none"}, "notes_on_the_results": {"notes": ["Two bands meet at the valence top, to within 5 meV."]}, "run_times": {"this_property": ["r²SCAN single point with band energies, 6 runs (4 atoms, 108 k-points): from 5 s (bands at 58 k-points) to 19 s (bands at 320 k-points) on 4 vCPUs (Intel Xeon), summing to 69 s.", "BoltzTraP2, band interpolation and Boltzmann transport (4 atoms, 3 bands, 465 irreducible k-points): 22 s on 4 vCPUs (Intel Xeon).", "Together these used 6.1 vCPU-minutes."]}}